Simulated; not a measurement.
{"material": "amorphous La₀.₆Ga₀.₄O₁.₅ on GaN", "family": "amorphous insulators on GaN and silicon carbide", "design": {"channel": "GaN", "host": "La", "guest": "Ga", "share": 0.4, "nitrogen": 0}, "what": "one cell of amorphous La₀.₆Ga₀.₄O₁.₅", "formula": "Ga16La24O60", "method": "Quenched from the melt with the learned potential PET-MAD, which also gave the vibrations, and relaxed with its cell in r²SCAN (our DFT code). The gap with vibrations is from one snapshot, so its difference from the gap at rest is noisy. A gap is at Γ. It passes over one filled level for every 20 anions, and up to as many empty ones that are spread over fewer than ten atoms. The optical permittivity is from r²SCAN in VASP.", "check_against_measurements": {"summary": "Barriers for holes were compared with 18 photoemission values from three groups, mostly of simple oxides on GaN. A change of insulator within one group's values was 0.63 eV off, against 1.03 eV for predicting no change, but among the metal oxides alone it was hardly better than predicting no change. Barriers for electrons failed the same check (1.6 eV off, no better than no change), and oxynitrides, the interface's own dipole and the other properties are unchecked.", "properties": {"barrier for holes": {"bar": "missed, with an error in a change of 0.63 eV, where 0.5 was allowed and predicting no change gives 1.03", "least_change_taken_as_resolved": "0.65 eV"}}, "failed": {"barrier for electrons": "an error in a change of 1.63 eV, against a bar of 0.50 and 1.60 for predicting no change"}}, "known_limit": "Against 12 measured cases on GaN and SiC, ten of this method's conduction edges were within about 0.8 eV, as often high as low. MgO's was about 3 eV too low, and that of an oxide of Al and Ti 1.5 eV too high. So a change in the barrier for electrons between insulators was no better than predicting none.", "caveats": ["By our own rule, a cell is partly crystallised if its cations' strongest Bragg peak is over half a perfect crystal's. Glassy ones have 0.15 to 0.4 of it, and some lie between.", "The hybrid's gaps of these glasses can miss those of real films by about 2 eV either way. Silica's is 9.9 eV against a measured 8.9 (Afanas'ev and Stesmans, 2000), and MgO's barriers on GaN are 2.3 eV for holes and 0.1 for electrons, against a measured 1.2 and 2.8 (Supardan and colleagues, 2019)."], "quench_ps": 13.8, "partly_crystallised": false, "density_g_cm3": 5.483, "optical_permittivity_zz": 3.67, "gap_ev": {"r2scan": 3.684, "hse06": 4.696, "dielectric_dependent_pbe0": 5.63, "dielectric_dependent_pbe0_with_vibrations": 5.494}, "cations": {"Ga": {"anions_around": 4.0, "median_bond_angstrom": 1.851}, "La": {"anions_around": 6.167, "median_bond_angstrom": 2.458}}, "largest_force_left_ev_angstrom": 0.369, "structure_from_learned_potential": {"lattice_angstrom": [[11.614, 0.0, 0.0], [0.0, 11.614, 0.0], [0.0, 0.0, 11.614]], "sites_fractional": [["O", 0.2845, 0.6513, 0.3969], ["Ga", 0.4505, 0.8129, 0.097], ["La", 0.078, 0.6857, 0.6881], ["O", 0.6492, 0.5067, 0.9167], ["Ga", 0.2507, 0.2015, 0.3892], ["O", 0.2148, 0.0961, 0.2695], ["La", 0.6265, 0.0787, 0.1028], ["Ga", 0.3646, 0.9901, 0.3106], ["O", 0.0534, 0.9522, 0.9805], ["La", 0.213, 0.2731, 0.1224], ["La", 0.9865, 0.5457, 0.1334], ["O", 0.2146, 0.1633, 0.9393], ["O", 0.1125, 0.5125, 0.8153], ["O", 0.9291, 0.6956, 0.2676], ["O", 0.6946, 0.8509, 0.7354], ["La", 0.869, 0.286, 0.2872], ["O", 0.1582, 0.754, 0.8673], ["O", 0.2588, 0.3458, 0.3238], ["La", 0.227, 0.9544, 0.8575], ["O", 0.9916, 0.4337, 0.3157], ["O", 0.1629, 0.6042, 0.2063], ["Ga", 0.0529, 0.0768, 0.2795], ["O", 0.8805, 0.9325, 0.5604], ["O", 0.5289, 0.9725, 0.3083], ["O", 0.4493, 0.6374, 0.0439], ["O", 0.1011, 0.0787, 0.7215], ["O", 0.0104, 0.1809, 0.1686], ["O", 0.331, 0.8726, 0.1924], ["O", 0.0825, 0.4049, 0.5899], ["La", 0.3587, 0.5727, 0.2237], ["La", 0.6702, 0.5794, 0.198], ["La", 0.5788, 0.4636, 0.7225], ["O", 0.4404, 0.1764, 0.1025], ["O", 0.7393, 0.8523, 0.3255], ["O", 0.5753, 0.8183, 0.5052], ["O", 0.7241, 0.6226, 0.6822], ["La", 0.8566, 0.8463, 0.1513], ["O", 0.2038, 0.8431, 0.6562], ["Ga", 0.6141, 0.7302, 0.6393], ["La", 0.3365, 0.6543, 0.8648], ["O", 0.8775, 0.4871, 0.9256], ["O", 0.6098, 0.1123, 0.5715], ["O", 0.5179, 0.7279, 0.2391], ["La", 0.5356, 0.9251, 0.8408], ["Ga", 0.4942, 0.48, 0.0062], ["O", 0.5719, 0.8996, 0.0419], ["La", 0.4999, 0.2866, 0.2609], ["La", 0.3614, 0.7459, 0.548], ["Ga", 0.6786, 0.2565, 0.5764], ["O", 0.598, 0.3915, 0.0923], ["La", 0.7802, 0.6658, 0.883], ["La", 0.9495, 0.1255, 0.9778], ["O", 0.2662, 0.3037, 0.7388], ["Ga", 0.5803, 0.8264, 0.3434], ["O", 0.681, 0.1811, 0.2783], ["O", 0.7209, 0.5807, 0.396], ["La", 0.1135, 0.9805, 0.5397], ["La", 0.1358, 0.5018, 0.4191], ["O", 0.7315, 0.7068, 0.07], ["O", 0.2785, 0.9107, 0.4264], ["O", 0.8125, 0.4317, 0.1498], ["O", 0.4796, 0.743, 0.7372], ["La", 0.7178, 0.0381, 0.428], ["Ga", 0.724, 0.1835, 0.8249], ["O", 0.006, 0.1468, 0.4155], ["O", 0.2123, 0.1606, 0.5345], ["Ga", 0.5889, 0.5138, 0.4518], ["O", 0.0124, 0.2785, 0.8118], ["La", 0.4128, 0.1643, 0.6069], ["Ga", 0.8342, 0.9266, 0.7125], ["La", 0.4212, 0.2376, 0.9026], ["Ga", 0.1964, 0.4405, 0.6984], ["Ga", 0.1559, 0.2069, 0.7983], ["Ga", 0.0214, 0.8124, 0.9211], ["O", 0.5977, 0.1158, 0.8946], ["O", 0.5845, 0.3669, 0.5159], ["O", 0.9505, 0.7144, 0.0144], ["O", 0.4239, 0.4642, 0.8641], ["Ga", 0.7472, 0.402, 0.0023], ["O", 0.5183, 0.5964, 0.5647], ["O", 0.0128, 0.9267, 0.2924], ["La", 0.1578, 0.7856, 0.2909], ["O", 0.5145, 0.4825, 0.3144], ["O", 0.5115, 0.278, 0.7313], ["O", 0.9305, 0.8133, 0.786], ["O", 0.2608, 0.582, 0.6568], ["Ga", 0.0142, 0.4162, 0.8927], ["O", 0.8072, 0.2327, 0.4853], ["O", 0.75, 0.2953, 0.7131], ["O", 0.3652, 0.4102, 0.0958], ["O", 0.385, 0.0566, 0.7776], ["La", 0.9679, 0.2372, 0.605], ["O", 0.0505, 0.6926, 0.4888], ["O", 0.4021, 0.144, 0.3853], ["La", 0.8545, 0.7235, 0.4439], ["O", 0.8334, 0.0691, 0.7879], ["O", 0.0746, 0.3801, 0.0341], ["O", 0.8178, 0.0283, 0.0832], ["O", 0.7792, 0.2519, 0.9615], ["O", 0.3737, 0.8403, 0.9433]]}, "structure_after_r2scan": {"lattice_angstrom": [[12.608, -0.092, 0.315], [-0.092, 11.045, 0.175], [0.315, 0.175, 11.775]], "sites_fractional": [["O", 0.2637, 0.6667, 0.3734], ["Ga", 0.4134, 0.8008, 0.0428], ["La", 0.0665, 0.7144, 0.6664], ["O", 0.6859, 0.5089, 0.9557], ["Ga", 0.3075, 0.242, 0.3596], ["O", 0.188, 0.1472, 0.3046], ["La", 0.6527, 0.9882, 0.0753], ["Ga", 0.4018, 0.9971, 0.2659], ["O", 0.0672, 0.9662, 0.9574], ["La", 0.1764, 0.3055, 0.1496], ["La", 0.974, 0.5459, 0.1333], ["O", 0.2165, 0.1646, 0.9362], ["O", 0.0969, 0.5261, 0.7788], ["O", 0.858, 0.6438, 0.2735], ["O", 0.7104, 0.8389, 0.7941], ["La", 0.8564, 0.2981, 0.3168], ["O", 0.1452, 0.7583, 0.8489], ["O", 0.2598, 0.3916, 0.3144], ["La", 0.2271, 0.9644, 0.8312], ["O", 0.0239, 0.4054, 0.2768], ["O", 0.1, 0.6473, 0.2232], ["Ga", 0.0493, 0.0852, 0.307], ["O", 0.8288, 0.8891, 0.57], ["O", 0.5461, 0.97, 0.2737], ["O", 0.3657, 0.6505, 0.1035], ["O", 0.139, 0.1114, 0.6985], ["O", 0.9876, 0.1701, 0.1928], ["O", 0.3534, 0.9191, 0.1373], ["O", 0.0832, 0.3783, 0.5666], ["La", 0.4021, 0.5443, 0.3021], ["La", 0.6817, 0.588, 0.1961], ["La", 0.6001, 0.4707, 0.7858], ["O", 0.5467, 0.1635, 0.0805], ["O", 0.7371, 0.8473, 0.3454], ["O", 0.5571, 0.8389, 0.4997], ["O", 0.6772, 0.6189, 0.6281], ["La", 0.886, 0.8454, 0.1956], ["O", 0.208, 0.8633, 0.6231], ["Ga", 0.5601, 0.6967, 0.5883], ["La", 0.3079, 0.6394, 0.8217], ["O", 0.895, 0.4988, 0.9258], ["O", 0.607, 0.1148, 0.6049], ["O", 0.5393, 0.6958, 0.2795], ["La", 0.5324, 0.914, 0.7988], ["Ga", 0.428, 0.506, 0.0435], ["O", 0.5455, 0.8486, 0.9908], ["La", 0.5715, 0.2614, 0.237], ["La", 0.3433, 0.7626, 0.5197], ["Ga", 0.6901, 0.2549, 0.6118], ["O", 0.5244, 0.4658, 0.1537], ["La", 0.7839, 0.7036, 0.92], ["La", 0.9626, 0.1294, 0.9998], ["O", 0.263, 0.3441, 0.7332], ["Ga", 0.5886, 0.8285, 0.3431], ["O", 0.7237, 0.1608, 0.3054], ["O", 0.7014, 0.4921, 0.3877], ["La", 0.1831, 0.0415, 0.5108], ["La", 0.1105, 0.5236, 0.3986], ["O", 0.7338, 0.7601, 0.0947], ["O", 0.312, 0.9253, 0.3816], ["O", 0.7988, 0.4077, 0.1512], ["O", 0.4508, 0.7322, 0.6949], ["La", 0.7202, 0.0213, 0.4674], ["Ga", 0.7426, 0.1633, 0.8407], ["O", 0.0086, 0.1152, 0.4587], ["O", 0.3111, 0.1882, 0.5057], ["Ga", 0.5766, 0.4591, 0.4676], ["O", 0.0257, 0.2771, 0.8216], ["La", 0.4345, 0.2253, 0.6446], ["Ga", 0.8283, 0.913, 0.7227], ["La", 0.4169, 0.1989, 0.9563], ["Ga", 0.1743, 0.448, 0.6613], ["Ga", 0.1699, 0.2308, 0.8036], ["Ga", 0.023, 0.8184, 0.9173], ["O", 0.6294, 0.068, 0.8823], ["O", 0.5855, 0.3694, 0.5982], ["O", 0.9475, 0.7345, 0.028], ["O", 0.4551, 0.5536, 0.8948], ["Ga", 0.7857, 0.3976, 0.9945], ["O", 0.4849, 0.5881, 0.499], ["O", 0.0501, 0.9222, 0.2846], ["La", 0.2029, 0.809, 0.2366], ["O", 0.4818, 0.3648, 0.389], ["O", 0.4909, 0.3091, 0.8118], ["O", 0.9328, 0.8124, 0.7911], ["O", 0.2356, 0.5988, 0.6189], ["Ga", 0.0211, 0.4303, 0.8822], ["O", 0.8084, 0.2349, 0.5174], ["O", 0.7381, 0.3013, 0.7485], ["O", 0.3377, 0.3728, 0.0531], ["O", 0.3947, 0.0658, 0.781], ["La", 0.9642, 0.2175, 0.6299], ["O", 0.9826, 0.6393, 0.5138], ["O", 0.4002, 0.1643, 0.2632], ["La", 0.8116, 0.6749, 0.4694], ["O", 0.8515, 0.0742, 0.7637], ["O", 0.0743, 0.399, 0.0217], ["O", 0.8386, 0.991, 0.0659], ["O", 0.7991, 0.2371, 0.9654], ["O", 0.3531, 0.8237, 0.9006]]}, "run_times": ["r²SCAN and HSE06 on the channel's crystal in our DFT code (4 atoms): 11 s on 16 vCPUs (Intel Xeon).", "melt, quench and vibrations of the glass with PET-MAD, 6 runs (100 atoms): 925 to 2,149 s each on 4 vCPUs (AMD EPYC, Intel Xeon).", "r²SCAN relaxation of the glass in our DFT code, 6 runs (100 atoms): 144 to 600 s each on 16 vCPUs (AMD EPYC).", "levels of the glass in our DFT code, once with HSE06 and twice with dielectric-dependent PBE0, 6 runs (100 atoms): 343 to 1,923 s each on 16 vCPUs (AMD EPYC, Intel Xeon).", "melt and quench of the insulator on the channel with PET-MAD, 10 runs (282 atoms): 697 to 1,788 s each on 16 vCPUs (AMD EPYC, Intel Xeon).", "r²SCAN relaxation of the stack in our DFT code, 10 runs (372 atoms): 405 to 843 s each on 16 vCPUs (AMD EPYC, Intel Xeon)."]}